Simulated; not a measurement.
{"formula": "YN", "space_group": "Fm-3m", "property": "point defect", "of": {"defect": "Ca on Y's site"}, "method": {"name": "r²SCAN supercell at one k-point, searched from several starting structures in PBEsol, relaxed in VASP, given its energies by single points in our DFT code, corrected for its size, and set against HSE06's band edges", "program": "VASP 6.6.1 for the supercells' structures, with our DFT code for their energies, our DFT code for the band edges and the permittivity, and pydefect 0.10.1 for the correction", "known_error": "Twenty-four acceptors' levels were 0.26 eV from measured ones on average, and mostly too deep; formation energies were 0.5 eV off for Schottky and Frenkel pairs, nearly all in halides, and a like calculation of neutral oxygen vacancies was 0.8 eV off. All those tests but the oxygen vacancies' had VASP's energies for the supercells, and not our DFT code's. The cells weren't relaxed again in our DFT code, which would usually change the energies only slightly."}, "notes": ["Charges from +1 to −1 were calculated, in a supercell of 54 atoms whose images lie 10.4 Å apart. There, at one mean-value k-point, away from Γ, VASP relaxed eight defect structures with PBEsol, and then, with r²SCAN, the best at each charge that the defect held. A relaxation stops, often at its first step in the second functional, once it is predicted to gain under 4 meV more in the first or 8 meV in the second, and that gain is counted. One that runs out of steps may have up to 50 meV left. The size correction (after Kumagai and Oba) uses a static permittivity of 79.", "Only the nearest neighbours are listed, so longer bonds may be left out."], "values": {"host_band_gap_eV": 1.1, "stable_charges": [0, -1], "transition_levels": [{"charges": "0/-1", "above_valence_band_eV": 0.0, "below_conduction_band_eV": 1.1, "kind": "shallow acceptor"}], "formation_energy_with_fermi_level_at_valence_band_top_eV": {"0": 1.07, "-1": 1.07}, "formation_energy_with_fermi_level_in_mid_gap_eV": 0.53, "growth_for_these_energies": {"favours_the_defect": "most", "chemical_potentials_from_elements_at_0_K_eV": {"Ca": -0.9, "Y": -2.89}, "in_equilibrium_with": ["N₂ gas at 1000 K and 1 bar", "solid Ca₃N₂ from the Materials Project"]}}, "structure": {"cell": {"a": 4.896}, "sites": [["Y", "4a", 0, 0, 0], ["N", "4b", 0.5, 0.5, 0.5]], "relaxed_in": "r²SCAN", "starting_structure": "a measured one from the Crystallography Open Database"}, "ground_state": {"method": "r²SCAN", "program": "our DFT code", "energy_above_hull_meV_per_atom": 0, "magnetic_order": "none"}, "notes_on_the_results": {"notes": ["Aligned by the mean electrostatic potential, HSE06's valence-band top lies 0.49 eV below r²SCAN's, and its conduction-band bottom 0.02 eV above r²SCAN's, whose gap is 0.59 eV with the supercell's settings. Unless it is said below, a deep level stays put while those edges move, so its depth changes by that edge's shift.", "The formation energies and levels are from single points in our DFT code with r²SCAN, at the same k-point, on the structures that VASP relaxed: the perfect cell's and the defect's at a charge of −1. The elements' energies are our DFT code's too, as the chemical potentials are. The structures, the spins, the orbitals that decide which states count and the band masses are VASP's. So are r²SCAN's own gap and band edges above. Any other structure's energy is VASP's, plus the two codes' difference at the nearest of those charges.", "The level (0/−1) is shallow: no deeper state of its hole was found by a search that began in PBEsol, and a hydrogen-like model with a calculated band mass of 0.61 free-electron masses binds it by under 0.01 eV.", "At a charge of −1, it has 6 N at 2.52 Å, where Y had 6 N at 2.45 Å.", "N₂ is taken as no richer than at 1000 K and 1 bar, and all else is at 0 K. With the Fermi level less than 0.02 eV below the conduction-band bottom its energy is below zero, so it would form until it had pushed the Fermi level back.", "The remaining notes are on the crystal's structure and ground state.", "At its size, the gap in r²SCAN is typically 20 to 40% too narrow, by our tests, and can be under half the real one."]}, "run_times": {"this_property": ["Our DFT code, r²SCAN single point, 3 runs: from 4 s (2 atoms, 7×7×7 k-mesh) to 9 s (54 atoms, 1 k-point, charged cell) on 4 vCPUs, summing to 18 s.", "Our DFT code, HSE06 single point (2 atoms, 8×8×8 k-mesh): 4 s on 16 vCPUs (AMD EPYC).", "Our DFT code, r²SCAN single point with band energies (2 atoms, 9×9×9 k-mesh, bands at 4 k-points): 7 s on 4 vCPUs (Intel Xeon).", "Our DFT code, r²SCAN DFPT Γ-point phonons, permittivity and Born charges with their ground state (2 atoms, 9×9×9 k-mesh, 15×15×15 k-mesh for the density and further k-points of its own for the field's response): 22 s on 4 vCPUs (Intel Xeon).", "pydefect, finite-size charge corrections, 9 runs: 2 s each on 4 vCPUs, summing to 18 s.", "Its runs, timed or not, include those on the perfect crystal, and any on an element, but not those behind its hull of competing phases."]}}